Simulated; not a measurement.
{"formula": "Y3Pt4Si4", "space_group": "Immm", "property": "orbital make-up of the electronic states", "method": {"name": "r²SCAN, with Löwdin's projections of the states", "program": "our DFT code", "known_error": "In our tests on 61 crystals, our DFT code and VASP agreed within 0.05 eV on a centre and 1 point on a share nine times in ten, but another choice of orbitals often changes a share by 10 to 60% of itself, and typically moves a centre by 0.1 eV, or by 0.3 for an early metal's d and 0.7 for a metal's p."}, "notes": ["Our DFT code projects the states on free atoms' orbitals, made orthogonal by Löwdin's method, and our own script averages over energy, so counts and shares are approximate.", "A shell's centre is the mean energy of the middle 80% of its filled states, over all its element's atoms, and its marks are the means around their 10% and 90% points. Its count includes its share of the bonds, so a formally empty shell has one too.", "Energies are from the Fermi level, and states are counted down to −12 eV, or −17 for Y 4d and Si 3p. A shell may have gaps between its marks, so its centre is a mean and needn't be a level. Weight in a distant band can pull a mark far out, and the centre too.", "Densities of states are of both spins, and are converged to about 5%, except beside narrow peaks and in dips. Those at the Fermi level are averaged over about 0.1 eV, so beside a steep edge they take in its tail.", "The rest of the states lies in shells that aren't named, such as most elements' outer s, or in no orbital, as between the atoms. Most metals' empty p shells aren't projected on, so their neighbours' counts and shares take in part of that weight.", "The d shell of Y is wide enough to take in part of the neighbours' states, so its weight in the filled states and at the Fermi level can be too high.", "These states are calculated without spin–orbit coupling, which would split Pt 5d."], "caution": "The crystal's structure or ground state is in some doubt; see the notes after the results.", "values": {"filled_shells": {"Y 4d": {"electrons_per_atom": 2.2, "centre_eV": -3.07, "lower_mark_eV": -8.1, "upper_mark_eV": -0.5}, "Pt 5d": {"electrons_per_atom": 8.9, "centre_eV": -4.1, "lower_mark_eV": -6.0, "upper_mark_eV": -2.0}, "Si 3p": {"electrons_per_atom": 3.0, "centre_eV": -3.7, "lower_mark_eV": -6.7, "upper_mark_eV": -0.8}}, "states_at_the_fermi_level_per_eV_per_atom": 0.31, "mean_states_per_eV_per_atom_in_ranges_from_the_fermi_level": {"−1.5 to 0 eV": 0.45, "−0.3 to 0 eV": 0.33, "0 to 0.3 eV": 0.34, "0 to 1.5 eV": 0.29}, "shares_at_the_fermi_level_percent": {"Y 4d": 40, "Si 3p": 29, "Pt 5d": 24, "the rest": 8}, "states_at_the_fermi_level_per_eV_per_atom_of_its_element": {"Y 4d": 0.46, "Pt 5d": 0.2, "Si 3p": 0.25}}, "structure": {"cell": {"a": 4.136, "b": 6.959, "c": 13.501}, "sites": [["Y", "2a", 0, 0, 0], ["Y", "4j", 0.5, 0, 0.376], ["Pt", "8l", 0, 0.2979, 0.3278], ["Si", "4h", 0, 0.1823, 0.5], ["Si", "4i", 0, 0, 0.222]], "relaxed_in": "r²SCAN", "starting_structure": "a guess, made by putting other elements into a known structure and scaling its cell"}, "ground_state": {"method": "r²SCAN", "program": "our DFT code", "energy_above_hull_meV_per_atom": 66, "magnetic_order": "none"}, "notes_on_the_results": {"notes": ["Within 1.5 eV of the Fermi level the density of states, per eV and atom and averaged over about 0.1 eV, is highest (0.67) at −1.45 eV. Within 1.5 eV of the Fermi level it is lowest (0.14) at +1.35 eV.", "The remaining notes are on the crystal's structure and ground state.", "Another structure of this formula, one from Alexandria in space group Immm too but with its atoms arranged differently, lies 51 meV per atom below the crystal."]}, "run_times": {"this_property": ["Our DFT code, r²SCAN single point with density of states (11 atoms, 9×9×9 k-mesh, 17×17×17 k-mesh for the density of states): 77 s on 16 vCPUs (Intel Xeon)."]}}